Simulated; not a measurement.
{"formula": "Ba2Pd4AgGa3", "space_group": "P-4m2", "property": "electric field gradients and quadrupole couplings", "method": {"name": "r²SCAN", "program": "our DFT code", "known_error": "In our tests on 74 crystals, 83 quadrupole couplings of various elements lay typically 10% from the measured ones, and within 25% four times in five, though small ones can be far off."}, "notes": ["The gradients are for atoms at rest. Vzz is the tensor's principal value of largest size. A coupling is the size of eQVzz/h, for the isotope's tabulated quadrupole moment Q (Stone, IAEA, INDC(NDS)-0833, 2021). A site's number counts its element's sites in the structure's order."], "caution": "Some of these results are doubtful; see the notes after them.", "values": {"sites": {"Ba": {"Vzz_1e21_V_per_m2": 1.65, "asymmetry": 0.6, "isotope": "137Ba", "quadrupole_coupling_size_MHz": 9.44, "highest_NQR_line_MHz": 5.0}, "Pd1": {"Vzz_1e21_V_per_m2": 8.21, "asymmetry": 0.0, "isotope": "105Pd", "quadrupole_coupling_size_MHz": 131, "highest_NQR_line_MHz": 39.3}, "Pd2": {"Vzz_1e21_V_per_m2": 9.67, "asymmetry": 0.0, "isotope": "105Pd", "quadrupole_coupling_size_MHz": 154, "highest_NQR_line_MHz": 46.3}, "Pd3": {"Vzz_1e21_V_per_m2": -6.18, "asymmetry": 0.52, "isotope": "105Pd", "quadrupole_coupling_size_MHz": 98.5, "highest_NQR_line_MHz": 28.2}, "Ag": {"Vzz_1e21_V_per_m2": 4.47, "asymmetry": 0.0}, "Ga1": {"Vzz_1e21_V_per_m2": -0.71, "asymmetry": 0.0, "Vzz_axis": "along c", "isotope": "69Ga", "quadrupole_coupling_size_MHz": 2.94, "highest_NQR_line_MHz": 1.47}, "Ga2": {"Vzz_1e21_V_per_m2": -3.48, "asymmetry": 0.23, "Vzz_axis": "along c (towards a neighbouring Pd)", "isotope": "69Ga", "quadrupole_coupling_size_MHz": 14.4, "highest_NQR_line_MHz": 7.25}}}, "structure": {"cell": {"a": 4.536, "c": 10.478}, "sites": [["Ba", "2g", 0, 0.5, 0.248], ["Pd", "1a", 0, 0, 0], ["Pd", "1b", 0.5, 0.5, 0], ["Pd", "2g", 0, 0.5, 0.6416], ["Ag", "1c", 0.5, 0.5, 0.5], ["Ga", "1d", 0, 0, 0.5], ["Ga", "2g", 0, 0.5, 0.8886]], "relaxed_in": "r²SCAN", "starting_structure": "a calculated one from the Alexandria database"}, "ground_state": {"method": "r²SCAN", "program": "our DFT code", "energy_above_hull_meV_per_atom": 74, "magnetic_order": "none"}, "notes_on_the_results": {"notes": ["At Ga1, a coarser mesh of k-points changes the gradient by 5%.", "By Löwdin's projections, Ga1's p orbital along the axis of Vzz holds 0.65 electrons, and the two across it 0.71 each on average; Ga2's p orbital along the axis of Vzz holds 0.78 electrons, and the two across it 0.67 each on average. These counts move charge from anions to cations, so they compare only between sites with like neighbours, and to about 0.03 electron. In our tests an imbalance of under 0.2 electron followed the gradient poorly.", "The gradient at Pd1, Pd2 and Pd3 is what is left of large parts that cancel. In our repeats of gradients over 0.3 × 10²¹ V/m² that passed our other checks, our DFT code's and VASP's sizes differed by over a quarter at 3 of 36 sites of Pd and 12 of 55 of Pt.", "At Ba, Pd1, Pd2, Pd3 and Ag, a coarser mesh of k-points may change the gradient by up to a quarter, or by 0.04 × 10²¹ V/m² where it is small."]}, "run_times": {"this_property": ["Our DFT code, r²SCAN single point with electric field gradients (10 atoms, 1,960 k-points): 43 s on 16 vCPUs (AMD EPYC).", "Our DFT code, r²SCAN single point with electric field gradients (10 atoms, 864 k-points): 81 s on 4 vCPUs (AMD EPYC).", "Our DFT code, r²SCAN single point (10 atoms, 384 k-points): 62 s on 4 vCPUs (AMD EPYC).", "Together these used 21 vCPU-minutes."]}}